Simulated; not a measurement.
{"formula": "BaCeO2I", "space_group": "Cmcm", "property": "relaxed structure and formation energy", "method": {"name": "r²SCAN+U (U = 1 eV on Ce)", "program": "dft", "known_error": "On oxides and halides of Ce and uranium in our tests, it missed measured formation enthalpies by 0.04 eV per atom on average."}, "notes": ["A learned potential took the relaxation's first steps, and DFT finished it. No distortion of lower symmetry was looked for, except any that an order of spins or orbitals brings, so the crystal may be unstable against one.", "The values with spin–orbit coupling rest on a further run, with no atom moved and the spins started along c. All the others leave it out.", "The hull is built from a list of measured and predicted phases of these elements, in the same method. Most of those were relaxed by a learned potential and then loosely by DFT, which in a few left the potential's cell as it was.", "The energies of the metals with a U, and of O₂, F₂ and Cl₂, each have a shift that is fitted to measured formation enthalpies.", "The formation energy is relative to bcc Ba, Ce's fitted energy, O₂'s fitted energy and solid I₂.", "Our list of phases has no other structure of this formula, so none was compared.", "The electrons with a U may settle in several states, and this is the lowest that a search found in this cell. The moment on Ce is the spin alone, without the orbital moment, which opposes the spin and is usually larger.", "The formation energy isn't corrected for spin–orbit coupling.", "In our tests on UO₂, CeO₂ and CeF₃, the gap in r²SCAN+U was about 1 to 3 eV too narrow (against the measured gaps in Chen and Kaltsoyannis, J. Phys. Chem. C 126, 11426, 2022; Lukens et al., Chemical Science, 2023; and Itoh et al., Journal of Luminescence, 2009).", "r²SCAN+U can choose the wrong magnetic order, or give one to a crystal that really has none."], "caution": "Some of these results are doubtful; see the notes after them.", "structure": {"cell": {"a": 6.178, "b": 14.094, "c": 6.062}, "sites": [["Ba", "4c", 0, 0.092, 0.25], ["Ce", "4c", 0, 0.4309, 0.25], ["O", "8e", 0.2721, 0, 0], ["I", "4c", 0, 0.7513, 0.25]], "relaxed_in": "r²SCAN+U (U = 1 eV on Ce)", "before_relaxation": {"source": "a calculated one from the Alexandria database", "space_group": "Cmcm", "cell": {"a": 6.205, "b": 14.376, "c": 6.067}, "sites": [["Ba", "4c", 0, 0.094, 0.25], ["Ce", "4c", 0, 0.4334, 0.25], ["O", "8e", 0.2752, 0, 0], ["I", "4c", 0, 0.7529, 0.25]]}}, "values": {"formation_energy_eV_per_atom": -3.123, "energy_above_hull_meV_per_atom": 33, "band_gap_eV": 1.35, "gap_is_direct": false, "least_direct_gap_eV": 1.36, "density_g_per_cm3": 5.49, "volume_Å3_per_atom": 26.39, "magnetic_order": "antiferromagnetic", "kind_of_order_is_decided_in_this_method": false, "net_moment_μB_per_formula_unit": 0.0, "band_gap_with_spin_orbit_eV": 1.31, "dimensions_of_bonding": 3, "is_polar": false, "nearest_neighbours_Å": {"Ce–O": 2.29, "Ba–O": 2.61, "Ba–I": 3.75}, "neighbours": {"Ba": "4 O at 2.61 Å, 4 I (2 at 3.75 and 2 at 3.82 Å) and 2 Ce at 3.83 Å [BaO₄I₄ square antiprism]", "Ce": "4 O at 2.29 Å, 2 Ce at 3.60 Å, 2 Ba at 3.83 Å and 4 I (2 at 3.97 and 2 at 3.99 Å) [CeO₄I₄ square antiprism; 1 more I at 4.52 Å]", "O": "2 Ce at 2.29 Å (104° apart) and 2 Ba at 2.61 Å", "I": "4 Ba (2 at 3.75 and 2 at 3.82 Å) and 4 Ce (2 at 3.97 and 2 at 3.99 Å)"}, "shortest_distances_of_other_pairs_Å": {"Ba–Ba": 3.99}, "lowest_mixture_of_other_formulas": [{"formula": "Ce2O3", "space_group": "Ia-3", "share_of_atoms": 0.5, "formation_energy_eV_per_atom": -3.795, "structure_is_from": "the Materials Project"}, {"formula": "Ba2OI2", "space_group": "Ibam", "share_of_atoms": 0.5, "formation_energy_eV_per_atom": -2.516, "structure_is_from": "the Materials Project"}], "energy_above_that_mixture_meV_per_atom": 33}, "notes_on_the_results": {"notes": ["The lowest orders that were compared lie within 1 meV per magnetic atom of each other, so in this method the crystal would order only below about 10 K, if at all, unless other pairs of spins couple more strongly.", "Through its 4 O and 4 I, Ba shares faces with 5 Ce, edges with 6 Ba and 2 Ce, and corners with 4 Ba and 4 Ce. Through its 4 O and 4 I, Ce shares faces with 5 Ba, edges with 2 Ba and 6 Ce, and corners with 4 Ba and 4 Ce.", "The magnetic order is undecided, since the lowest states are too close to rank with confidence.", "The gap depends on the order: in r²SCAN+U and on the same k-points, another state, with a net moment of 1.0 μB per formula unit, has a gap that is 0.07 eV narrower.", "Occupations of the f shells' natural orbitals, out of 1 for each spin, with U = 1 eV on Ce: Ce, majority 0.98, 0.04, 0.03 × 2, 0.01 × 3 and minority 0.03 × 2, 0.02, 0.01 × 4.", "The band gap is indirect, from the zone-boundary point k = (0.5, 0.5, 0.5) to Γ. The least direct gap lies at Γ. Here k is in the reciprocal axes of the conventional cell."]}, "run_times": {"relaxation_and_ground_state": ["The learned potential PET-MAD, first guess at the structure, which DFT may not use (10 atoms): 12 s on 4 vCPUs (Intel Xeon).", "r²SCAN+U single point, 13 runs: from 21 s (10 atoms, 36 k-points, light settings) to 3.6 min (20 atoms, 18 k-points, spin-polarised, light settings) on 4 vCPUs (Intel Xeon), summing to 19 min.", "r²SCAN+U single point, 4 runs (20 atoms, spin-polarised, light settings): from 21 s (18 k-points) to 41 s (24 k-points) on 16 vCPUs (Intel Xeon), summing to 2.2 min.", "r²SCAN+U search for the lowest filling of the orbitals, 2 runs (10 atoms, 15 k-points, spin-polarised, light settings): 40 s to 4.0 min each on 4 vCPUs (Intel Xeon).", "r²SCAN+U relaxation (10 atoms, 36 k-points, spin-polarised, 7 steps): 6.4 min on 4 vCPUs (Intel Xeon).", "r²SCAN+U single point with band energies, 2 runs (10 atoms, 144 k-points, spin-polarised): 64 s (bands at 18 k-points) and 87 s (bands at 63 k-points) on 16 vCPUs (Intel Xeon).", "r²SCAN+U single point with band energies (10 atoms, 36 k-points, bands at 12 k-points, spin-polarised): 77 s on 4 vCPUs (Intel Xeon).", "r²SCAN+U+SOC single point with band energies (10 atoms, 36 k-points, bands at 12 k-points): 2.5 min on 16 vCPUs (Intel Xeon).", "Together these used 4.0 vCPU-hours."]}}